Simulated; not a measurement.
{"material": "amorphous Tb₀.₆Hf₀.₄O₁.₇ on GaN", "family": "amorphous insulators on GaN and silicon carbide", "design": {"channel": "GaN", "host": "Tb", "guest": "Hf", "share": 0.4, "nitrogen": 0}, "what": "one periodic stack of amorphous Tb₀.₆Hf₀.₄O₁.₇ and GaN(0001), with two interfaces", "formula": "Ga120Hf16Tb24H18N120O77", "method": "Quenched from the melt with the learned potential PET-MAD, and partly relaxed in r²SCAN (our DFT code) with the channel's inner planes held. The barriers use this stack's line-up, HSE06 edges for the channel, and dielectric-dependent PBE0 edges for the vibrating glass. The channel is two mirrored halves, whose backs are capped with hydrogen and face each other across a gap.", "check_against_measurements": {"summary": "Barriers for holes were compared with 18 photoemission values from three groups, mostly of simple oxides on GaN. A change of insulator within one group's values was 0.63 eV off, against 1.03 eV for predicting no change, but among the metal oxides alone it was hardly better than predicting no change. Barriers for electrons failed the same check (1.6 eV off, no better than no change), and oxynitrides, the interface's own dipole and the other properties are unchecked.", "properties": {"barrier for holes": {"bar": "missed, with an error in a change of 0.63 eV, where 0.5 was allowed and predicting no change gives 1.03", "least_change_taken_as_resolved": "0.65 eV"}}, "failed": {"barrier for electrons": "an error in a change of 1.63 eV, against a bar of 0.50 and 1.60 for predicting no change"}}, "known_limit": "Against 12 measured cases on GaN and SiC, ten of this method's conduction edges were within about 0.8 eV, as often high as low. MgO's was about 3 eV too low, and that of an oxide of Al and Ti 1.5 eV too high. So a change in the barrier for electrons between insulators was no better than predicting none. Where our DFT code holds a lanthanide's 4f shell in the core, it uses pslibrary's PAW files with an added f projector. That projector was set by agreement with VASP, so a repeat in VASP isn't wholly independent.", "caveats": ["The learned potential treated Tb as Y. DFT has Tb with its 4f shell in the core, so the edges leave out any 4f levels.", "By our own rule, a cell is partly crystallised if its cations' strongest Bragg peak is over half a perfect crystal's. Glassy ones have 0.15 to 0.4 of it, and some lie between.", "The hybrid's gaps of these glasses can miss those of real films by about 2 eV either way. Silica's is 9.9 eV against a measured 8.9 (Afanas'ev and Stesmans, 2000), and MgO's barriers on GaN are 2.3 eV for holes and 0.1 for electrons, against a measured 1.2 and 2.8 (Supardan and colleagues, 2019)."], "quench_ps": 13.8, "partly_crystallised": false, "strongest_bragg_peak_of_the_cations": 0.255, "barriers_ev": {"electrons": 1.735, "holes": 1.013}, "r2scan_gap_at_one_k_point_ev": 2.429, "largest_force_left_ev_angstrom": 0.199, "structure_from_learned_potential": {"lattice_angstrom": [[9.567, 5.524, 0.0], [-9.567, 5.524, 0.0], [0.0, 0.0, 47.444]], "sites_fractional": [["Ga", 0.0039, 0.5064, 0.5923], ["Ga", 0.164, 0.8356, 0.5931], ["Ga", 0.0021, 0.9993, 0.5913], ["Ga", 0.1679, 0.3336, 0.5912], ["Ga", 0.3387, 0.6749, 0.5914], ["Ga", 0.3415, 0.1732, 0.5906], ["Ga", 0.5032, 0.5061, 0.5878], ["Ga", 0.6694, 0.8382, 0.5914], ["Ga", 0.5084, 0.0107, 0.5903], ["Ga", 0.674, 0.3382, 0.5917], ["Ga", 0.8325, 0.6719, 0.5909], ["Ga", 0.8364, 0.1667, 0.5926], ["N", 0.1697, 0.6713, 0.5789], ["N", 0.3343, 0.0012, 0.5791], ["N", 0.1703, 0.1678, 0.5779], ["N", 0.3314, 0.5043, 0.5777], ["N", 0.5032, 0.8398, 0.5775], ["N", 0.5086, 0.3398, 0.5768], ["N", 0.6683, 0.6735, 0.5765], ["N", 0.8368, 0.0032, 0.5781], ["N", 0.6754, 0.1732, 0.577], ["N", 0.8384, 0.5067, 0.5784], ["N", 0.0016, 0.8347, 0.5771], ["N", 0.002, 0.3371, 0.579], ["Ga", 0.1669, 0.6674, 0.5372], ["Ga", 0.3328, 0.9994, 0.5372], ["Ga", 0.167, 0.1665, 0.5368], ["Ga", 0.3323, 0.5006, 0.5364], ["Ga", 0.5006, 0.834, 0.5366], ["Ga", 0.5016, 0.3338, 0.5361], ["Ga", 0.6676, 0.6682, 0.536], ["Ga", 0.8337, 0.0006, 0.5369], ["Ga", 0.6684, 0.1677, 0.5364], ["Ga", 0.834, 0.5009, 0.537], ["Ga", 0.0004, 0.8335, 0.5366], ["Ga", 0.9999, 0.3337, 0.5373], ["N", 0.0, 0.5, 0.5232], ["N", 0.1667, 0.8333, 0.5232], ["N", 0.0, 0.0, 0.5232], ["N", 0.1667, 0.3333, 0.5232], ["N", 0.3333, 0.6667, 0.5232], ["N", 0.3333, 0.1667, 0.5232], ["N", 0.5, 0.5, 0.5232], ["N", 0.6667, 0.8333, 0.5232], ["N", 0.5, 0.0, 0.5232], ["N", 0.6667, 0.3333, 0.5232], ["N", 0.8333, 0.6667, 0.5232], ["N", 0.8333, 0.1667, 0.5232], ["Ga", 0.0, 0.5, 0.4819], ["Ga", 0.1667, 0.8333, 0.4819], ["Ga", 0.0, 0.0, 0.4819], ["Ga", 0.1667, 0.3333, 0.4819], ["Ga", 0.3333, 0.6667, 0.4819], ["Ga", 0.3333, 0.1667, 0.4819], ["Ga", 0.5, 0.5, 0.4819], ["Ga", 0.6667, 0.8333, 0.4819], ["Ga", 0.5, 0.0, 0.4819], ["Ga", 0.6667, 0.3333, 0.4819], ["Ga", 0.8333, 0.6667, 0.4819], ["Ga", 0.8333, 0.1667, 0.4819], ["N", 0.1667, 0.6667, 0.4684], ["N", 0.3333, 1.0, 0.4684], ["N", 0.1667, 0.1667, 0.4684], ["N", 0.3333, 0.5, 0.4684], ["N", 0.5, 0.8333, 0.4684], ["N", 0.5, 0.3333, 0.4684], ["N", 0.6667, 0.6667, 0.4684], ["N", 0.8333, 1.0, 0.4684], ["N", 0.6667, 0.1667, 0.4684], ["N", 0.8333, 0.5, 0.4684], ["N", 0.0, 0.8333, 0.4684], ["N", 1.0, 0.3333, 0.4684], ["Ga", 0.1667, 0.6667, 0.4272], ["Ga", 0.3333, 1.0, 0.4272], ["Ga", 0.1667, 0.1667, 0.4272], ["Ga", 0.3333, 0.5, 0.4272], ["Ga", 0.5, 0.8333, 0.4272], ["Ga", 0.5, 0.3333, 0.4272], ["Ga", 0.6667, 0.6667, 0.4272], ["Ga", 0.8333, 1.0, 0.4272], ["Ga", 0.6667, 0.1667, 0.4272], ["Ga", 0.8333, 0.5, 0.4272], ["Ga", 0.0, 0.8333, 0.4272], ["Ga", 1.0, 0.3333, 0.4272], ["N", 0.0, 0.5, 0.4137], ["N", 0.1667, 0.8333, 0.4137], ["N", 0.0, 0.0, 0.4137], ["N", 0.1667, 0.3333, 0.4137], ["N", 0.3333, 0.6667, 0.4137], ["N", 0.3333, 0.1667, 0.4137], ["N", 0.5, 0.5, 0.4137], ["N", 0.6667, 0.8333, 0.4137], ["N", 0.5, 0.0, 0.4137], ["N", 0.6667, 0.3333, 0.4137], ["N", 0.8333, 0.6667, 0.4137], ["N", 0.8333, 0.1667, 0.4137], ["Ga", 0.0, 0.5, 0.3724], ["Ga", 0.1667, 0.8333, 0.3724], ["Ga", 0.0, 0.0, 0.3724], ["Ga", 0.1667, 0.3333, 0.3724], ["Ga", 0.3333, 0.6667, 0.3724], ["Ga", 0.3333, 0.1667, 0.3724], ["Ga", 0.5, 0.5, 0.3724], ["Ga", 0.6667, 0.8333, 0.3724], ["Ga", 0.5, 0.0, 0.3724], ["Ga", 0.6667, 0.3333, 0.3724], ["Ga", 0.8333, 0.6667, 0.3724], ["Ga", 0.8333, 0.1667, 0.3724], ["N", 0.1667, 0.6667, 0.3589], ["N", 0.3333, 1.0, 0.3589], ["N", 0.1667, 0.1667, 0.3589], ["N", 0.3333, 0.5, 0.3589], ["N", 0.5, 0.8333, 0.3589], ["N", 0.5, 0.3333, 0.3589], ["N", 0.6667, 0.6667, 0.3589], ["N", 0.8333, 1.0, 0.3589], ["N", 0.6667, 0.1667, 0.3589], ["N", 0.8333, 0.5, 0.3589], ["N", 0.0, 0.8333, 0.3589], ["N", 1.0, 0.3333, 0.3589], ["H", 0.3333, 1.0, 0.3374], ["H", 0.1667, 0.1667, 0.3374], ["H", 0.3333, 0.5, 0.3374], ["H", 0.5, 0.8333, 0.3374], ["H", 0.6667, 0.6667, 0.3374], ["H", 0.6667, 0.1667, 0.3374], ["H", 0.8333, 0.5, 0.3374], ["H", 0.0, 0.8333, 0.3374], ["H", 1.0, 0.3333, 0.3374], ["Ga", 0.0035, 0.5039, 0.9988], ["Ga", 0.1662, 0.8363, 0.0002], ["Ga", 0.0059, 0.0023, 0.9999], ["Ga", 0.1715, 0.3349, 0.0019], ["Ga", 0.3353, 0.6663, 0.0004], ["Ga", 0.3341, 0.1685, 0.9995], ["Ga", 0.5002, 0.5034, 0.0005], ["Ga", 0.6664, 0.8319, 0.001], ["Ga", 0.4953, 0.9963, 0.0006], ["Ga", 0.6658, 0.3328, 0.9991], ["Ga", 0.8339, 0.6673, 0.0003], ["Ga", 0.8289, 0.1613, 0.0009], ["N", 0.168, 0.6687, 0.0129], ["N", 0.3324, 0.0018, 0.0138], ["N", 0.1686, 0.1671, 0.0144], ["N", 0.3344, 0.5022, 0.015], ["N", 0.5007, 0.8335, 0.0141], ["N", 0.5014, 0.3352, 0.0127], ["N", 0.6679, 0.6663, 0.0143], ["N", 0.8359, 0.999, 0.0132], ["N", 0.6646, 0.1659, 0.0134], ["N", 0.8343, 0.4985, 0.0126], ["N", 0.9999, 0.8335, 0.014], ["N", 0.9981, 0.333, 0.0122], ["Ga", 0.1669, 0.667, 0.0544], ["Ga", 0.3332, 0.0004, 0.0547], ["Ga", 0.1671, 0.1663, 0.055], ["Ga", 0.3339, 0.5007, 0.0553], ["Ga", 0.5001, 0.8333, 0.0549], ["Ga", 0.5002, 0.3335, 0.0542], ["Ga", 0.6669, 0.6664, 0.055], ["Ga", 0.8341, 0.9997, 0.0547], ["Ga", 0.6662, 0.1668, 0.0546], ["Ga", 0.8335, 0.4996, 0.0542], ["Ga", 0.0001, 0.8334, 0.0548], ["Ga", 0.9997, 0.3337, 0.0543], ["N", 0.0, 0.5, 0.0682], ["N", 0.1667, 0.8333, 0.0682], ["N", 0.0, 0.0, 0.0682], ["N", 0.1667, 0.3333, 0.0682], ["N", 0.3333, 0.6667, 0.0682], ["N", 0.3333, 0.1667, 0.0682], ["N", 0.5, 0.5, 0.0682], ["N", 0.6667, 0.8333, 0.0682], ["N", 0.5, 0.0, 0.0682], ["N", 0.6667, 0.3333, 0.0682], ["N", 0.8333, 0.6667, 0.0682], ["N", 0.8333, 0.1667, 0.0682], ["Ga", 0.0, 0.5, 0.1095], ["Ga", 0.1667, 0.8333, 0.1095], ["Ga", 0.0, 0.0, 0.1095], ["Ga", 0.1667, 0.3333, 0.1095], ["Ga", 0.3333, 0.6667, 0.1095], ["Ga", 0.3333, 0.1667, 0.1095], ["Ga", 0.5, 0.5, 0.1095], ["Ga", 0.6667, 0.8333, 0.1095], ["Ga", 0.5, 0.0, 0.1095], ["Ga", 0.6667, 0.3333, 0.1095], ["Ga", 0.8333, 0.6667, 0.1095], ["Ga", 0.8333, 0.1667, 0.1095], ["N", 0.1667, 0.6667, 0.123], ["N", 0.3333, 1.0, 0.123], ["N", 0.1667, 0.1667, 0.123], ["N", 0.3333, 0.5, 0.123], ["N", 0.5, 0.8333, 0.123], ["N", 0.5, 0.3333, 0.123], ["N", 0.6667, 0.6667, 0.123], ["N", 0.8333, 1.0, 0.123], ["N", 0.6667, 0.1667, 0.123], ["N", 0.8333, 0.5, 0.123], ["N", 0.0, 0.8333, 0.123], ["N", 1.0, 0.3333, 0.123], ["Ga", 0.1667, 0.6667, 0.1642], ["Ga", 0.3333, 1.0, 0.1642], ["Ga", 0.1667, 0.1667, 0.1642], ["Ga", 0.3333, 0.5, 0.1642], ["Ga", 0.5, 0.8333, 0.1642], ["Ga", 0.5, 0.3333, 0.1642], ["Ga", 0.6667, 0.6667, 0.1642], ["Ga", 0.8333, 1.0, 0.1642], ["Ga", 0.6667, 0.1667, 0.1642], ["Ga", 0.8333, 0.5, 0.1642], ["Ga", 0.0, 0.8333, 0.1642], ["Ga", 1.0, 0.3333, 0.1642], ["N", 0.0, 0.5, 0.1777], ["N", 0.1667, 0.8333, 0.1777], ["N", 0.0, 0.0, 0.1777], ["N", 0.1667, 0.3333, 0.1777], ["N", 0.3333, 0.6667, 0.1777], ["N", 0.3333, 0.1667, 0.1777], ["N", 0.5, 0.5, 0.1777], ["N", 0.6667, 0.8333, 0.1777], ["N", 0.5, 0.0, 0.1777], ["N", 0.6667, 0.3333, 0.1777], ["N", 0.8333, 0.6667, 0.1777], ["N", 0.8333, 0.1667, 0.1777], ["Ga", 0.0, 0.5, 0.219], ["Ga", 0.1667, 0.8333, 0.219], ["Ga", 0.0, 0.0, 0.219], ["Ga", 0.1667, 0.3333, 0.219], ["Ga", 0.3333, 0.6667, 0.219], ["Ga", 0.3333, 0.1667, 0.219], ["Ga", 0.5, 0.5, 0.219], ["Ga", 0.6667, 0.8333, 0.219], ["Ga", 0.5, 0.0, 0.219], ["Ga", 0.6667, 0.3333, 0.219], ["Ga", 0.8333, 0.6667, 0.219], ["Ga", 0.8333, 0.1667, 0.219], ["N", 0.1667, 0.6667, 0.2325], ["N", 0.3333, 1.0, 0.2325], ["N", 0.1667, 0.1667, 0.2325], ["N", 0.3333, 0.5, 0.2325], ["N", 0.5, 0.8333, 0.2325], ["N", 0.5, 0.3333, 0.2325], ["N", 0.6667, 0.6667, 0.2325], ["N", 0.8333, 1.0, 0.2325], ["N", 0.6667, 0.1667, 0.2325], ["N", 0.8333, 0.5, 0.2325], ["N", 0.0, 0.8333, 0.2325], ["N", 1.0, 0.3333, 0.2325], ["H", 0.3333, 1.0, 0.254], ["H", 0.1667, 0.1667, 0.254], ["H", 0.3333, 0.5, 0.254], ["H", 0.5, 0.8333, 0.254], ["H", 0.6667, 0.6667, 0.254], ["H", 0.6667, 0.1667, 0.254], ["H", 0.8333, 0.5, 0.254], ["H", 0.0, 0.8333, 0.254], ["H", 1.0, 0.3333, 0.254], ["O", 0.8377, 0.6672, 0.9618], ["Tb", 0.3353, 0.3474, 0.9332], ["Tb", 0.8448, 0.8399, 0.9369], ["O", 0.2125, 0.9179, 0.7409], ["Tb", 0.8435, 0.5115, 0.9335], ["O", 0.6637, 0.8042, 0.9071], ["O", 0.4874, 0.5174, 0.9622], ["Hf", 0.5595, 0.5608, 0.7658], ["O", 0.6497, 0.8414, 0.6301], ["O", 0.7367, 0.3082, 0.6839], ["O", 0.8363, 0.056, 0.7964], ["O", 0.3697, 0.5177, 0.7432], ["Hf", 0.3518, 0.8069, 0.812], ["O", 0.8143, 0.3049, 0.9146], ["Tb", 0.8241, 0.4008, 0.7685], ["O", 0.3506, 0.7163, 0.631], ["O", 0.5721, 0.4631, 0.7313], ["Tb", 0.1438, 0.5052, 0.8683], ["O", 0.827, 0.6627, 0.9061], ["O", 0.1762, 0.3106, 0.6302], ["O", 0.3031, 0.1729, 0.904], ["O", 0.1794, 0.338, 0.9637], ["Tb", 0.1159, 0.6862, 0.7353], ["Tb", 0.7509, 0.2035, 0.8724], ["O", 0.4934, 0.0001, 0.9621], ["O", 0.2655, 0.7074, 0.773], ["Tb", 0.5237, 0.1918, 0.6599], ["Hf", 0.1565, 0.4163, 0.7111], ["O", 0.5967, 0.4822, 0.8539], ["O", 0.9653, 0.3836, 0.7967], ["O", 0.0033, 0.0751, 0.8376], ["Hf", 0.5313, 0.8544, 0.8796], ["O", 0.6311, 0.185, 0.7739], ["O", 0.2328, 0.6079, 0.828], ["O", 0.5449, 0.6987, 0.8555], ["O", 0.7051, 0.3294, 0.6298], ["Tb", 0.2207, 0.9874, 0.6974], ["O", 0.4326, 0.5258, 0.7991], ["O", 0.5549, 0.7882, 0.6834], ["O", 0.1815, 0.9845, 0.8525], ["O", 0.8103, 0.6861, 0.6288], ["Hf", 0.6484, 0.145, 0.941], ["O", 0.3657, 0.2584, 0.8348], ["O", 0.3367, 0.9741, 0.799], ["O", 0.1563, 0.2782, 0.799], ["O", 0.394, 0.8748, 0.8552], ["O", 0.3349, 0.4581, 0.6849], ["Hf", 0.4038, 0.0601, 0.7561], ["Hf", 0.1901, 0.011, 0.9358], ["O", 0.9951, 0.9793, 0.6297], ["Hf", 0.3558, 0.3563, 0.6494], ["O", 0.0234, 0.9999, 0.9609], ["O", 0.2369, 0.6353, 0.7036], ["Hf", 0.9779, 0.2267, 0.8163], ["Tb", 0.453, 0.7364, 0.7241], ["O", 0.3463, 0.6725, 0.9615], ["O", 0.0181, 0.5146, 0.9583], ["O", 0.013, 0.3282, 0.6805], ["Tb", 0.1764, 0.6786, 0.6596], ["Tb", 0.385, 0.065, 0.8725], ["O", 0.3262, 0.1729, 0.9604], ["Hf", 0.3814, 0.3329, 0.7127], ["Hf", 0.9673, 0.8104, 0.6563], ["O", 0.0665, 0.4532, 0.7439], ["Tb", 0.7397, 0.4962, 0.7025], ["O", 0.5495, 0.8625, 0.8069], ["Hf", 0.4245, 0.4717, 0.8392], ["Hf", 0.5051, 0.8763, 0.6513], ["O", 0.6764, 0.4807, 0.7865], ["Tb", 0.0041, 0.316, 0.9409], ["Tb", 0.6308, 0.6661, 0.6567], ["O", 0.8372, 0.7712, 0.8553], ["O", 0.171, 0.8514, 0.9612], ["Tb", 0.7669, 0.8919, 0.8311], ["O", 0.4897, 0.519, 0.6262], ["O", 0.4878, 0.9371, 0.7414], ["O", 0.017, 0.9671, 0.6835], ["O", 0.6643, 0.819, 0.9621], ["O", 0.5479, 0.0446, 0.6287], ["O", 0.0566, 0.6089, 0.898], ["Tb", 0.2058, 0.1013, 0.8094], ["O", 0.2376, 0.9016, 0.9071], ["O", 0.0261, 0.9625, 0.9064], ["Tb", 0.0294, 0.1396, 0.6601], ["O", 0.5702, 0.0473, 0.9022], ["O", 0.3803, 0.2075, 0.7773], ["O", 0.2542, 0.3947, 0.8608], ["O", 0.863, 0.1722, 0.6325], ["O", 0.3878, 0.2113, 0.6282], ["O", 0.7195, 0.9984, 0.8617], ["Tb", 0.2095, 0.4897, 0.7816], ["Tb", 0.1322, 0.1659, 0.8761], ["O", 0.3846, 0.9403, 0.6737], ["O", 0.9627, 0.3098, 0.8543], ["O", 0.0747, 0.7538, 0.6873], ["O", 0.269, 0.1918, 0.6773], ["O", 0.1826, 0.2617, 0.7244], ["O", 0.4994, 0.5315, 0.9088], ["O", 0.6262, 0.7597, 0.7557], ["O", 0.8107, 0.1466, 0.9609], ["O", 0.6708, 0.3231, 0.9591], ["O", 0.1262, 0.8112, 0.6318], ["Hf", 0.8661, 0.3319, 0.6521], ["O", 0.0107, 0.5074, 0.6329], ["Tb", 0.0305, 0.8025, 0.8785], ["Tb", 0.2172, 0.7219, 0.9325], ["Tb", 0.6528, 0.9804, 0.771], ["O", 0.4161, 0.1659, 0.7186], ["O", 0.3838, 0.714, 0.9069], ["O", 0.5878, 0.2001, 0.8491], ["Tb", 0.5502, 0.2811, 0.8099], ["Hf", 0.6682, 0.6413, 0.8808], ["O", 0.1288, 0.3121, 0.908], ["Hf", 0.5045, 0.6786, 0.9377], ["O", 0.8892, 0.5602, 0.7374], ["O", 0.7984, 0.6878, 0.6824], ["O", 0.5341, 0.3996, 0.6757]]}, "structure_after_r2scan": {"lattice_angstrom": [[9.567, 5.524, 0.0], [-9.567, 5.524, 0.0], [0.0, 0.0, 47.444]], "sites_fractional": [["Ga", 0.0016, 0.5033, 0.5921], ["Ga", 0.1622, 0.8322, 0.5931], ["Ga", 0.0006, 0.9965, 0.5913], ["Ga", 0.1665, 0.3306, 0.5912], ["Ga", 0.3371, 0.6719, 0.591], ["Ga", 0.3397, 0.1698, 0.5904], ["Ga", 0.5018, 0.5027, 0.5878], ["Ga", 0.6679, 0.835, 0.5913], ["Ga", 0.507, 0.0075, 0.59], ["Ga", 0.6714, 0.3352, 0.5914], ["Ga", 0.8308, 0.6695, 0.5909], ["Ga", 0.8343, 0.1632, 0.592], ["N", 0.168, 0.6684, 0.5788], ["N", 0.3329, 0.9981, 0.579], ["N", 0.169, 0.1652, 0.5779], ["N", 0.3303, 0.5015, 0.5777], ["N", 0.502, 0.8371, 0.5774], ["N", 0.5064, 0.3366, 0.5767], ["N", 0.6666, 0.6704, 0.5764], ["N", 0.8355, 0.0001, 0.5779], ["N", 0.6736, 0.1707, 0.5769], ["N", 0.8365, 0.5043, 0.5783], ["N", 0.0003, 0.8321, 0.5771], ["N", 0.0008, 0.3345, 0.5789], ["Ga", 0.1666, 0.6671, 0.5372], ["Ga", 0.3326, 0.999, 0.5372], ["Ga", 0.1667, 0.1661, 0.5368], ["Ga", 0.3321, 0.5002, 0.5365], ["Ga", 0.5005, 0.8338, 0.5366], ["Ga", 0.5014, 0.3335, 0.5362], ["Ga", 0.6675, 0.668, 0.536], ["Ga", 0.8336, 0.0001, 0.5369], ["Ga", 0.6681, 0.1675, 0.5364], ["Ga", 0.8337, 0.5007, 0.5371], ["Ga", 0.0002, 0.8332, 0.5367], ["Ga", 0.9998, 0.3335, 0.5373], ["N", 0.0, 0.5, 0.5232], ["N", 0.1667, 0.8333, 0.5232], ["N", 0.0, 0.0, 0.5232], ["N", 0.1667, 0.3333, 0.5232], ["N", 0.3333, 0.6667, 0.5232], ["N", 0.3333, 0.1667, 0.5232], ["N", 0.5, 0.5, 0.5232], ["N", 0.6667, 0.8333, 0.5232], ["N", 0.5, 0.0, 0.5232], ["N", 0.6667, 0.3333, 0.5232], ["N", 0.8333, 0.6667, 0.5232], ["N", 0.8333, 0.1667, 0.5232], ["Ga", 0.0, 0.5, 0.4819], ["Ga", 0.1667, 0.8333, 0.4819], ["Ga", 0.0, 0.0, 0.4819], ["Ga", 0.1667, 0.3333, 0.4819], ["Ga", 0.3333, 0.6667, 0.4819], ["Ga", 0.3333, 0.1667, 0.4819], ["Ga", 0.5, 0.5, 0.4819], ["Ga", 0.6667, 0.8333, 0.4819], ["Ga", 0.5, 0.0, 0.4819], ["Ga", 0.6667, 0.3333, 0.4819], ["Ga", 0.8333, 0.6667, 0.4819], ["Ga", 0.8333, 0.1667, 0.4819], ["N", 0.1667, 0.6667, 0.4684], ["N", 0.3333, 1.0, 0.4684], ["N", 0.1667, 0.1667, 0.4684], ["N", 0.3333, 0.5, 0.4684], ["N", 0.5, 0.8333, 0.4684], ["N", 0.5, 0.3333, 0.4684], ["N", 0.6667, 0.6667, 0.4684], ["N", 0.8333, 1.0, 0.4684], ["N", 0.6667, 0.1667, 0.4684], ["N", 0.8333, 0.5, 0.4684], ["N", 0.0, 0.8333, 0.4684], ["N", 1.0, 0.3333, 0.4684], ["Ga", 0.1667, 0.6667, 0.4272], ["Ga", 0.3333, 1.0, 0.4272], ["Ga", 0.1667, 0.1667, 0.4272], ["Ga", 0.3333, 0.5, 0.4272], ["Ga", 0.5, 0.8333, 0.4272], ["Ga", 0.5, 0.3333, 0.4272], ["Ga", 0.6667, 0.6667, 0.4272], ["Ga", 0.8333, 1.0, 0.4272], ["Ga", 0.6667, 0.1667, 0.4272], ["Ga", 0.8333, 0.5, 0.4272], ["Ga", 0.0, 0.8333, 0.4272], ["Ga", 1.0, 0.3333, 0.4272], ["N", 0.0, 0.5, 0.4137], ["N", 0.1667, 0.8333, 0.4137], ["N", 0.0, 0.0, 0.4137], ["N", 0.1667, 0.3333, 0.4137], ["N", 0.3333, 0.6667, 0.4137], ["N", 0.3333, 0.1667, 0.4137], ["N", 0.5, 0.5, 0.4137], ["N", 0.6667, 0.8333, 0.4137], ["N", 0.5, 0.0, 0.4137], ["N", 0.6667, 0.3333, 0.4137], ["N", 0.8333, 0.6667, 0.4137], ["N", 0.8333, 0.1667, 0.4137], ["Ga", 0.0, 0.5, 0.3724], ["Ga", 0.1667, 0.8333, 0.3724], ["Ga", 0.0, 0.0, 0.3724], ["Ga", 0.1667, 0.3333, 0.3724], ["Ga", 0.3333, 0.6667, 0.3724], ["Ga", 0.3333, 0.1667, 0.3724], ["Ga", 0.5, 0.5, 0.3724], ["Ga", 0.6667, 0.8333, 0.3724], ["Ga", 0.5, 0.0, 0.3724], ["Ga", 0.6667, 0.3333, 0.3724], ["Ga", 0.8333, 0.6667, 0.3724], ["Ga", 0.8333, 0.1667, 0.3724], ["N", 0.1667, 0.6667, 0.3589], ["N", 0.3333, 1.0, 0.3589], ["N", 0.1667, 0.1667, 0.3589], ["N", 0.3333, 0.5, 0.3589], ["N", 0.5, 0.8333, 0.3589], ["N", 0.5, 0.3333, 0.3589], ["N", 0.6667, 0.6667, 0.3589], ["N", 0.8333, 1.0, 0.3589], ["N", 0.6667, 0.1667, 0.3589], ["N", 0.8333, 0.5, 0.3589], ["N", 0.0, 0.8333, 0.3589], ["N", 1.0, 0.3333, 0.3589], ["H", 0.3333, 1.0, 0.3374], ["H", 0.1667, 0.1667, 0.3374], ["H", 0.3333, 0.5, 0.3374], ["H", 0.5, 0.8333, 0.3374], ["H", 0.6667, 0.6667, 0.3374], ["H", 0.6667, 0.1667, 0.3374], ["H", 0.8333, 0.5, 0.3374], ["H", 0.0, 0.8333, 0.3374], ["H", 1.0, 0.3333, 0.3374], ["Ga", 0.0009, 0.5019, 0.9993], ["Ga", 0.1644, 0.8354, 0.0006], ["Ga", 0.0031, 0.0005, 0.9996], ["Ga", 0.169, 0.3324, 0.0017], ["Ga", 0.3324, 0.6644, 0.001], ["Ga", 0.3315, 0.1655, 0.9993], ["Ga", 0.4983, 0.5017, 0.0004], ["Ga", 0.6635, 0.8298, 0.0011], ["Ga", 0.4931, 0.9941, 0.0008], ["Ga", 0.663, 0.3311, 0.9996], ["Ga", 0.8328, 0.6665, 0.0005], ["Ga", 0.8258, 0.159, 0.0011], ["N", 0.1656, 0.6674, 0.0132], ["N", 0.331, 0.0004, 0.014], ["N", 0.1665, 0.1649, 0.0143], ["N", 0.3321, 0.4997, 0.0149], ["N", 0.4985, 0.8314, 0.0143], ["N", 0.4984, 0.3332, 0.0127], ["N", 0.666, 0.6647, 0.0142], ["N", 0.8333, 0.9971, 0.0132], ["N", 0.6624, 0.1643, 0.0137], ["N", 0.8321, 0.4971, 0.0128], ["N", 0.9982, 0.8329, 0.0141], ["N", 0.996, 0.3308, 0.0123], ["Ga", 0.1666, 0.667, 0.0545], ["Ga", 0.333, 0.0004, 0.0548], ["Ga", 0.1668, 0.166, 0.0549], ["Ga", 0.3336, 0.5003, 0.0553], ["Ga", 0.4999, 0.8332, 0.055], ["Ga", 0.4995, 0.3332, 0.0542], ["Ga", 0.6666, 0.6662, 0.0549], ["Ga", 0.8338, 0.9994, 0.0546], ["Ga", 0.6659, 0.1666, 0.0547], ["Ga", 0.8332, 0.4996, 0.0543], ["Ga", 0.9998, 0.8335, 0.0548], ["Ga", 0.9995, 0.3333, 0.0543], ["N", 0.0, 0.5, 0.0682], ["N", 0.1667, 0.8333, 0.0682], ["N", 0.0, 0.0, 0.0682], ["N", 0.1667, 0.3333, 0.0682], ["N", 0.3333, 0.6667, 0.0682], ["N", 0.3333, 0.1667, 0.0682], ["N", 0.5, 0.5, 0.0682], ["N", 0.6667, 0.8333, 0.0682], ["N", 0.5, 0.0, 0.0682], ["N", 0.6667, 0.3333, 0.0682], ["N", 0.8333, 0.6667, 0.0682], ["N", 0.8333, 0.1667, 0.0682], ["Ga", 0.0, 0.5, 0.1095], ["Ga", 0.1667, 0.8333, 0.1095], ["Ga", 0.0, 0.0, 0.1095], ["Ga", 0.1667, 0.3333, 0.1095], ["Ga", 0.3333, 0.6667, 0.1095], ["Ga", 0.3333, 0.1667, 0.1095], ["Ga", 0.5, 0.5, 0.1095], ["Ga", 0.6667, 0.8333, 0.1095], ["Ga", 0.5, 0.0, 0.1095], ["Ga", 0.6667, 0.3333, 0.1095], ["Ga", 0.8333, 0.6667, 0.1095], ["Ga", 0.8333, 0.1667, 0.1095], ["N", 0.1667, 0.6667, 0.123], ["N", 0.3333, 1.0, 0.123], ["N", 0.1667, 0.1667, 0.123], ["N", 0.3333, 0.5, 0.123], ["N", 0.5, 0.8333, 0.123], ["N", 0.5, 0.3333, 0.123], ["N", 0.6667, 0.6667, 0.123], ["N", 0.8333, 1.0, 0.123], ["N", 0.6667, 0.1667, 0.123], ["N", 0.8333, 0.5, 0.123], ["N", 0.0, 0.8333, 0.123], ["N", 1.0, 0.3333, 0.123], ["Ga", 0.1667, 0.6667, 0.1642], ["Ga", 0.3333, 1.0, 0.1642], ["Ga", 0.1667, 0.1667, 0.1642], ["Ga", 0.3333, 0.5, 0.1642], ["Ga", 0.5, 0.8333, 0.1642], ["Ga", 0.5, 0.3333, 0.1642], ["Ga", 0.6667, 0.6667, 0.1642], ["Ga", 0.8333, 1.0, 0.1642], ["Ga", 0.6667, 0.1667, 0.1642], ["Ga", 0.8333, 0.5, 0.1642], ["Ga", 0.0, 0.8333, 0.1642], ["Ga", 1.0, 0.3333, 0.1642], ["N", 0.0, 0.5, 0.1777], ["N", 0.1667, 0.8333, 0.1777], ["N", 0.0, 0.0, 0.1777], ["N", 0.1667, 0.3333, 0.1777], ["N", 0.3333, 0.6667, 0.1777], ["N", 0.3333, 0.1667, 0.1777], ["N", 0.5, 0.5, 0.1777], ["N", 0.6667, 0.8333, 0.1777], ["N", 0.5, 0.0, 0.1777], ["N", 0.6667, 0.3333, 0.1777], ["N", 0.8333, 0.6667, 0.1777], ["N", 0.8333, 0.1667, 0.1777], ["Ga", 0.0, 0.5, 0.219], ["Ga", 0.1667, 0.8333, 0.219], ["Ga", 0.0, 0.0, 0.219], ["Ga", 0.1667, 0.3333, 0.219], ["Ga", 0.3333, 0.6667, 0.219], ["Ga", 0.3333, 0.1667, 0.219], ["Ga", 0.5, 0.5, 0.219], ["Ga", 0.6667, 0.8333, 0.219], ["Ga", 0.5, 0.0, 0.219], ["Ga", 0.6667, 0.3333, 0.219], ["Ga", 0.8333, 0.6667, 0.219], ["Ga", 0.8333, 0.1667, 0.219], ["N", 0.1667, 0.6667, 0.2325], ["N", 0.3333, 1.0, 0.2325], ["N", 0.1667, 0.1667, 0.2325], ["N", 0.3333, 0.5, 0.2325], ["N", 0.5, 0.8333, 0.2325], ["N", 0.5, 0.3333, 0.2325], ["N", 0.6667, 0.6667, 0.2325], ["N", 0.8333, 1.0, 0.2325], ["N", 0.6667, 0.1667, 0.2325], ["N", 0.8333, 0.5, 0.2325], ["N", 0.0, 0.8333, 0.2325], ["N", 1.0, 0.3333, 0.2325], ["H", 0.3333, 1.0, 0.254], ["H", 0.1667, 0.1667, 0.254], ["H", 0.3333, 0.5, 0.254], ["H", 0.5, 0.8333, 0.254], ["H", 0.6667, 0.6667, 0.254], ["H", 0.6667, 0.1667, 0.254], ["H", 0.8333, 0.5, 0.254], ["H", 0.0, 0.8333, 0.254], ["H", 1.0, 0.3333, 0.254], ["O", 0.8379, 0.666, 0.962], ["Tb", 0.3288, 0.3407, 0.9335], ["Tb", 0.8339, 0.8314, 0.9365], ["O", 0.205, 0.9092, 0.7423], ["Tb", 0.8353, 0.5052, 0.9336], ["O", 0.6521, 0.7976, 0.9073], ["O", 0.4843, 0.5128, 0.9621], ["Hf", 0.5589, 0.554, 0.7652], ["O", 0.6457, 0.8332, 0.6297], ["O", 0.7316, 0.2945, 0.6831], ["O", 0.8214, 0.049, 0.7979], ["O", 0.3728, 0.5048, 0.7417], ["Hf", 0.3427, 0.7975, 0.8117], ["O", 0.8059, 0.2975, 0.9149], ["Tb", 0.7982, 0.3843, 0.7718], ["O", 0.3486, 0.7103, 0.6305], ["O", 0.5744, 0.4516, 0.7321], ["Tb", 0.1257, 0.4827, 0.873], ["O", 0.7974, 0.6423, 0.9061], ["O", 0.1745, 0.3046, 0.63], ["O", 0.2888, 0.1617, 0.9046], ["O", 0.1722, 0.3304, 0.9635], ["Tb", 0.1123, 0.6748, 0.7376], ["Tb", 0.738, 0.2062, 0.8719], ["O", 0.4905, 0.9938, 0.9624], ["O", 0.2386, 0.6727, 0.7772], ["Tb", 0.5177, 0.1804, 0.6603], ["Hf", 0.1532, 0.4094, 0.7079], ["O", 0.5439, 0.4835, 0.8512], ["O", 0.961, 0.3692, 0.7954], ["O", 0.9889, 0.059, 0.839], ["Hf", 0.5246, 0.8651, 0.8823], ["O", 0.6232, 0.1637, 0.7683], ["O", 0.2571, 0.607, 0.8343], ["O", 0.5441, 0.7199, 0.8564], ["O", 0.6987, 0.3237, 0.6294], ["Tb", 0.2141, 0.9778, 0.699], ["O", 0.4209, 0.4994, 0.798], ["O", 0.5599, 0.7902, 0.683], ["O", 0.1533, 0.9185, 0.848], ["O", 0.8073, 0.6815, 0.6287], ["Hf", 0.6411, 0.143, 0.9415], ["O", 0.3097, 0.1882, 0.8426], ["O", 0.3164, 0.95, 0.7973], ["O", 0.1393, 0.2496, 0.7978], ["O", 0.4009, 0.8799, 0.854], ["O", 0.3371, 0.4576, 0.6837], ["Hf", 0.4032, 0.0579, 0.7582], ["Hf", 0.1787, 0.0032, 0.9353], ["O", 0.9928, 0.9733, 0.6296], ["Hf", 0.3525, 0.3465, 0.6491], ["O", 0.0146, 0.9963, 0.9606], ["O", 0.233, 0.6284, 0.7035], ["Hf", 0.9701, 0.2153, 0.8164], ["Tb", 0.4491, 0.7249, 0.7223], ["O", 0.3374, 0.6651, 0.9623], ["O", 0.012, 0.5093, 0.9592], ["O", 0.0066, 0.3211, 0.6787], ["Tb", 0.1727, 0.6711, 0.6594], ["Tb", 0.3598, 0.0491, 0.87], ["O", 0.3201, 0.1647, 0.9604], ["Hf", 0.3812, 0.3293, 0.7127], ["Hf", 0.9641, 0.8028, 0.6563], ["O", 0.067, 0.4408, 0.741], ["Tb", 0.7419, 0.4854, 0.7029], ["O", 0.5362, 0.8448, 0.8049], ["Hf", 0.399, 0.5363, 0.8376], ["Hf", 0.5026, 0.8702, 0.6508], ["O", 0.67, 0.4796, 0.7882], ["Tb", 0.9967, 0.313, 0.9411], ["Tb", 0.6264, 0.6575, 0.6571], ["O", 0.8137, 0.7518, 0.8553], ["O", 0.1661, 0.8494, 0.9618], ["Tb", 0.7561, 0.8901, 0.8328], ["O", 0.4883, 0.508, 0.6261], ["O", 0.4613, 0.9074, 0.743], ["O", 0.0107, 0.9572, 0.6839], ["O", 0.6554, 0.8135, 0.9624], ["O", 0.5455, 0.0383, 0.6284], ["O", 0.0344, 0.5924, 0.9009], ["Tb", 0.1818, 0.0595, 0.8093], ["O", 0.221, 0.8893, 0.9068], ["O", 0.0138, 0.9514, 0.9058], ["Tb", 0.0247, 0.1308, 0.6603], ["O", 0.5585, 0.0492, 0.9027], ["O", 0.3749, 0.1961, 0.7824], ["O", 0.2453, 0.3857, 0.8574], ["O", 0.8579, 0.1643, 0.6316], ["O", 0.3835, 0.2026, 0.628], ["O", 0.7122, 0.0032, 0.8635], ["Tb", 0.1966, 0.4528, 0.7764], ["Tb", 0.1354, 0.1688, 0.8742], ["O", 0.3796, 0.9305, 0.6736], ["O", 0.9513, 0.3043, 0.8541], ["O", 0.0683, 0.7438, 0.6874], ["O", 0.2651, 0.1846, 0.6774], ["O", 0.1782, 0.258, 0.7231], ["O", 0.4774, 0.5267, 0.9084], ["O", 0.6244, 0.7508, 0.7548], ["O", 0.8035, 0.1427, 0.9611], ["O", 0.6637, 0.3188, 0.9598], ["O", 0.1239, 0.8056, 0.6317], ["Hf", 0.859, 0.323, 0.6508], ["O", 0.0049, 0.501, 0.6323], ["Tb", 0.0083, 0.7821, 0.8787], ["Tb", 0.2051, 0.7148, 0.9335], ["Tb", 0.6484, 0.968, 0.7687], ["O", 0.4067, 0.1598, 0.7207], ["O", 0.3745, 0.7142, 0.9077], ["O", 0.5757, 0.2128, 0.8496], ["Tb", 0.5126, 0.3178, 0.8191], ["Hf", 0.6451, 0.632, 0.8806], ["O", 0.1263, 0.3248, 0.9063], ["Hf", 0.4936, 0.6739, 0.9382], ["O", 0.8836, 0.5424, 0.7394], ["O", 0.7953, 0.6765, 0.6824], ["O", 0.5299, 0.3895, 0.6765]]}, "definitions": "The barrier for holes is the channel's valence edge less the insulator's, and that for electrons is the insulator's conduction edge less the channel's. By our own rule, the glass's valence edge passes over one filled level for every 20 anions, which in oxides usually puts it 0.2 to 0.7 eV under the highest, and with nitrogen can put it further. Its conduction edge passes over up to as many empty levels that are spread over fewer than ten atoms.", "run_times": ["r²SCAN and HSE06 on the channel's crystal in our DFT code (4 atoms): 11 s on 16 vCPUs (Intel Xeon).", "melt, quench and vibrations of the glass with PET-MAD, 6 runs (100 atoms): 2,439 to 3,209 s each on 4 vCPUs (AMD EPYC).", "r²SCAN relaxation of the glass in our DFT code, 6 runs (100 atoms): 208 to 530 s each on 16 vCPUs (AMD EPYC, Intel Xeon).", "levels of the glass in our DFT code, once with HSE06 and twice with dielectric-dependent PBE0, 6 runs (100 atoms): 342 to 630 s each on 16 vCPUs (AMD EPYC).", "melt and quench of the insulator on the channel with PET-MAD, 10 runs (285 atoms): 802 to 1,976 s each on 16 vCPUs (AMD EPYC, Intel Xeon).", "r²SCAN relaxation of the stack in our DFT code, 10 runs (375 atoms): 409 to 925 s each on 16 vCPUs (AMD EPYC, Intel Xeon)."]}